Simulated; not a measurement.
{"material": "GaSe-type AlSe on ZrS₂, antiparallel", "series": ["One layer on ZrS₂, antiparallel, on a common lattice: the upper layer changes", "GaSe-type AlSe on one layer, antiparallel, on a common lattice: the lower layer changes"], "method": "Plane-wave PAW DFT in VASP, with static nuclei and a dipole correction, for a free-standing stack. It's relaxed in r²SCAN+rVV10 at 380 eV and 12×12 k-points, and again in each of rev-vdW-DF2, optB86b-vdW and LDA, on that method's own lattice. The layers are strained to one lattice, at which their tensions cancel, so there is no moiré. HSE06-D3(BJ) gives single points on the r²SCAN+rVV10 structures, at 350 eV and 9×9 k-points. Levels are generalised Kohn–Sham ones, on the mesh and the lines of symmetry, or for HSE06 on its mesh and at the main method's edges and valleys. Spin–orbit coupling is left out unless it's named, and starts with spin were tried in r²SCAN+rVV10. Each layer's type of structure is assumed, and it may never have been made in that form. The whole upper layer is shifted along the cell's long diagonal, and at each shift only its mean place in the plane is held. Each stacking keeps its symmetry, which in the hollows is threefold. Barriers and stresses are read from a Fourier series through those energies and slopes. Real bilayers switch by moving their walls, so the barrier gives no coercive field. The FFT grids are set by hand, so that compared runs share them, and VASP warns wherever one is under its accurate size.", "definitions": "In the eclipsed stacking the facing anions lie over each other, and the hollow ones are a third and two thirds of the cell's long diagonal from it. A stacking's letters are its planes' sites from the bottom, with capitals for the anions and a space between layers. Two layers are parallel if the sites run the same way from the first plane of each to its second. The binding energy is against the layers alone on the same lattice, per area of one interface, and a spacing is between the facing planes of atoms. The potential's step is the electrostatic potential in the vacuum above less that below, and so is positive where the dipole points up. An electron's vacuum level is that much higher below than above. The polarisation is the dipole per area, which is ε₀ times the step. The moved electrons are those that cross the middle of a gap as the layers are put together.", "known_errors": ["Against measurements, r²SCAN+rVV10's mean absolute error, as a share of their mean, is 16% for the steps of BN's and four dichalcogenides' parallel stacks of 2 to 6 layers (chiefly Wang et al., arXiv:2108.07659, and Cao et al., arXiv:2407.20303; 14 values, mostly too low; 18% in changes between like cases, with 13 of 16 the right way; mark met); 2.8% for a BN bilayer's steps up to 1.7 GPa (arXiv:2609.30491; 5 values, mostly too high; 13% in changes between like cases, with 10 of 10 the right way; mark met); 6% for the splittings at K between the layers of WSe₂ (2 values; 36% in changes between like cases, with 1 of 1 the right way; mark met); 7% for bilayers' shear modes (10 values, mostly too low; 29% in changes between like cases, with 4 of 4 the right way; mark met); 6% for their breathing modes (7 values, mostly too low; 48% in changes between like cases, with 5 of 5 the right way; mark met); 51% for a shear wall's width in WS₂ (Weston et al., arXiv:1911.12664, who don't define it; 1 value, too high; mark missed); 0.3% for hexagonal layers' lattice constants, against their bulk crystals' (11 values, mostly too high; 2.2% in changes between like cases, with 53 of 53 the right way; mark met); 1.6% for the distances between layers' middles, against their bulk crystals' (13 values, mostly too high; 3.4% in changes between like cases, with 67 of 67 the right way; mark met). The marks are our own, and were set beforehand.", "Barriers and binding energies weren't checked against measurements. In an early sample of these bilayers, the bridge's energy differs from the RPA's by 6% (40 cases, and 30% at worst) in r²SCAN+rVV10, and by 77% (40 cases, mostly above, and 124% at worst) in HSE06-D3(BJ). Neither the RPA nor HSE06-D3(BJ) has its own spacings, on which that energy depends steeply.", "The LDA has no long-range dispersion. Its binding energies in an early sample of bilayers differ from r²SCAN+rVV10's by 34% (144 cases, mostly below, and 50% at worst).", "In an early sample, Quantum ESPRESSO differs from VASP by 7% (47 cases, mostly below, and at worst −9.9 against +1.9 mV) in the step, and 11% (56 cases, mostly below, and 18% at worst) in the bridge's energy. Each such percentage is the sum of the differences' sizes over the sum of the values'. A later case can differ by more than the sample's worst.", "A Janus layer's own step differs between the codes through Quantum ESPRESSO's potentials, which were made for PBE. In one MoSSe layer its step is 11% under VASP's with PseudoDojo's and 5% over with SG15's, while harder potentials move VASP's by under 2%.", "Band edges and gaps weren't checked against measurements. These methods' gaps, HSE06's included, are usually under a free layer's quasiparticle gap."], "layers_from_the_bottom": [{"layer": "ZrS₂", "structure": "octahedral (T)", "r²SCAN+rVV10": {"own_lattice_constant_A": 3.677, "strain_percent": 0.9, "size_of_its_own_step_V": 0.0}}, {"layer": "GaSe-type AlSe", "structure": "of GaSe's type", "r²SCAN+rVV10": {"own_lattice_constant_A": 3.741, "strain_percent": -0.84, "size_of_its_own_step_V": 0.0}}], "symmetry": "The two hollow stackings aren't related by symmetry, so they can differ in energy, and their dipoles needn't be opposite.", "lattice_constant_A": {"r²SCAN+rVV10": 3.71, "rev-vdW-DF2": 3.707, "optB86b-vdW": 3.702, "LDA": 3.651}, "binding_energy_in_the_lower_hollow_meV_per_A2": {"r²SCAN+rVV10": 15.71, "LDA": 10.85}, "stackings": {"first hollow": {"sites": "AbC AccA", "spacing_A": {"r²SCAN+rVV10": 3.171, "rev-vdW-DF2": 3.086, "optB86b-vdW": 3.09, "LDA": 2.951}, "potential's_step_mV": {"r²SCAN+rVV10": 76.9, "rev-vdW-DF2": 96.4, "optB86b-vdW": 95.6, "LDA": 135.6, "HSE06-D3(BJ)": 31.7}, "upward_force_left_on_the_upper_layer_eV_per_A_per_cell": {"HSE06-D3(BJ)": -0.091}, "electrons_moved_up_1e12_per_cm2": {"r²SCAN+rVV10": [-2.42]}, "shear_mode_of_rigid_layers_per_cm": {"r²SCAN+rVV10": 17.1, "rev-vdW-DF2": 17.5, "optB86b-vdW": 17.4, "LDA": 18.3}, "breathing_mode_of_rigid_layers_per_cm": {"r²SCAN+rVV10": 35.1, "rev-vdW-DF2": 36.3, "optB86b-vdW": 36.2, "LDA": 38.3}, "gap_eV": {"r²SCAN+rVV10": 0.873, "rev-vdW-DF2": 0.688, "rev-vdW-DF2 with spin–orbit coupling": 0.67, "optB86b-vdW": 0.695, "LDA": 0.627, "HSE06": 1.315}, "valence_and_conduction_edges_against_the_vacuum_above_eV": {"r²SCAN+rVV10": [-6.051, -5.178], "rev-vdW-DF2": [-6.037, -5.349], "rev-vdW-DF2 with spin–orbit coupling": [-6.019, -5.348], "optB86b-vdW": [-6.009, -5.314], "LDA": [-6.014, -5.388], "HSE06": [-6.341, -5.026]}, "their_places": {"r²SCAN+rVV10": ["0.28 of the way from Γ to K, with 9% and 91% on the layers from the bottom", "M, with 99% and 1% on the layers from the bottom"], "rev-vdW-DF2 with spin–orbit coupling": ["0.24 of the way from Γ to K, with 15% and 85% on the layers from the bottom", "M, with 99% and 1% on the layers from the bottom"], "HSE06": ["0.28 of the way from Γ to K, with 9% and 91% on the layers from the bottom", "M, with 99% and 1% on the layers from the bottom"]}}, "second hollow": {"sites": "AbC BaaB", "energy_over_the_first_hollow_meV_per_cell": {"r²SCAN+rVV10": 11.96, "optB86b-vdW": 14.35, "LDA": 21.85, "HSE06-D3(BJ)": 17.63}, "spacing_A": {"r²SCAN+rVV10": 3.257, "rev-vdW-DF2": 3.157, "optB86b-vdW": 3.164, "LDA": 3.051}, "potential's_step_mV": {"r²SCAN+rVV10": 35.8, "rev-vdW-DF2": 31.8, "optB86b-vdW": 32.1, "LDA": 47.8, "HSE06-D3(BJ)": 4.7}, "upward_force_left_on_the_upper_layer_eV_per_A_per_cell": {"HSE06-D3(BJ)": -0.095}, "electrons_moved_up_1e12_per_cm2": {"r²SCAN+rVV10": [-1.11]}, "shear_mode_of_rigid_layers_per_cm": {"r²SCAN+rVV10": 13.1, "rev-vdW-DF2": 13.3, "optB86b-vdW": 13.3, "LDA": 11.7}, "breathing_mode_of_rigid_layers_per_cm": {"r²SCAN+rVV10": 32.1, "rev-vdW-DF2": 33.9, "optB86b-vdW": 33.8, "LDA": 33.7}, "gap_eV": {"r²SCAN+rVV10": 0.845, "rev-vdW-DF2": 0.641, "rev-vdW-DF2 with spin–orbit coupling": 0.626, "optB86b-vdW": 0.649, "LDA": 0.575, "HSE06": 1.301}, "valence_and_conduction_edges_against_the_vacuum_above_eV": {"r²SCAN+rVV10": [-6.058, -5.213], "rev-vdW-DF2": [-6.046, -5.404], "rev-vdW-DF2 with spin–orbit coupling": [-6.029, -5.403], "optB86b-vdW": [-6.018, -5.369], "LDA": [-6.035, -5.46], "HSE06": [-6.348, -5.047]}, "their_places": {"r²SCAN+rVV10": ["0.28 of the way from Γ to K, with 8% and 92% on the layers from the bottom", "M, with 100% and 0% on the layers from the bottom"], "rev-vdW-DF2 with spin–orbit coupling": ["0.28 of the way from Γ to K, with 12% and 88% on the layers from the bottom", "M, with 99% and 1% on the layers from the bottom"], "HSE06": ["0.28 of the way from Γ to K, with 8% and 92% on the layers from the bottom", "M, with 100% and 0% on the layers from the bottom"]}}, "bridge": {"sites": "midway between the hollows", "energy_over_the_first_hollow_meV_per_cell": {"r²SCAN+rVV10": 17.8, "LDA": 22.14, "HSE06-D3(BJ)": 26.01}, "spacing_A": {"r²SCAN+rVV10": 3.294, "LDA": 3.092}, "potential's_step_mV": {"r²SCAN+rVV10": 75.5, "LDA": 129.1, "HSE06-D3(BJ)": 32.5}, "upward_force_left_on_the_upper_layer_eV_per_A_per_cell": {"HSE06-D3(BJ)": -0.088}}, "eclipsed": {"sites": "AbC CbbC", "energy_over_the_first_hollow_meV_per_cell": {"r²SCAN+rVV10": 66.24, "optB86b-vdW": 68.67, "LDA": 59.12, "HSE06-D3(BJ)": 100.92}, "spacing_A": {"r²SCAN+rVV10": 3.733, "rev-vdW-DF2": 3.62, "optB86b-vdW": 3.621, "LDA": 3.523}, "potential's_step_mV": {"r²SCAN+rVV10": 155.1, "rev-vdW-DF2": 207.1, "optB86b-vdW": 202.9, "LDA": 272.9, "HSE06-D3(BJ)": 98.7}, "upward_force_left_on_the_upper_layer_eV_per_A_per_cell": {"HSE06-D3(BJ)": -0.079}}}, "sliding_between_the_hollows": {"change_in_the_step_from_the_first_to_the_second_mV": {"r²SCAN+rVV10": -41.1, "rev-vdW-DF2": -64.6, "optB86b-vdW": -63.5, "LDA": -87.7, "HSE06-D3(BJ)": -27.0}, "half_the_change_in_polarisation_pC_per_m": {"r²SCAN+rVV10": 0.182, "rev-vdW-DF2": 0.286, "optB86b-vdW": 0.281, "LDA": 0.388, "HSE06-D3(BJ)": 0.119}, "methods_agree_on_that_change's_sign": "yes", "methods_agree_on_the_lower_hollow": "yes", "barrier_from_the_lower_hollow_meV_per_cell": {"r²SCAN+rVV10": 18.53, "LDA": 24.84}, "barrier_from_the_lower_hollow_meV_per_A2": {"r²SCAN+rVV10": 1.554, "LDA": 2.151}, "barrier_from_the_higher_hollow_meV_per_cell": {"r²SCAN+rVV10": 6.57, "LDA": 2.99}, "largest_shear_stress_out_of_the_lower_hollow_MPa": {"r²SCAN+rVV10": 317.0, "optB86b-vdW": 341.0, "LDA": 395.0}}, "r²SCAN+rVV10_along_the_long_diagonal": {"shift_from_the_eclipsed_stacking_A": [0.0, 1.071, 2.142, 2.677, 3.213, 3.748, 4.284, 5.354], "energy_meV_per_cell": [66.24, 41.17, 0.0, 8.54, 17.8, 16.53, 11.96, 43.43], "spacing_A": [3.733, 3.506, 3.171, 3.241, 3.294, 3.281, 3.257, 3.524], "potential's_step_mV": [155.1, 129.7, 76.9, 84.4, 75.5, 52.2, 35.8, 116.7]}, "r²SCAN+rVV10_structure_in_the_first_hollow": {"cell_A": [[3.2127, -1.8548, 0.0], [3.2127, 1.8548, 0.0], [0.0, 0.0, 25.0]], "fractional_positions": {"S": "0.0000 0.0000 0.2809; 0.6667 0.6667 0.3951", "Zr": "0.3333 0.3333 0.3379", "Se": "0.0000 0.0000 0.5219; 0.0000 0.0000 0.7179", "Al": "0.6667 0.6667 0.5683; 0.6667 0.6667 0.6714"}}, "run_times": ["r²SCAN+rVV10 relaxation in VASP, 15 runs (3 to 7 atoms): 47 to 521 s each on 8 vCPUs (AMD EPYC, Intel Xeon).", "r²SCAN+rVV10 relaxation in VASP, 5 runs (7 atoms): 311 to 547 s each on 16 vCPUs (AMD EPYC, Intel Xeon).", "r²SCAN+rVV10 single point and bands in VASP, 2 runs (7 atoms): 156 to 194 s each on 16 vCPUs (AMD EPYC, Intel Xeon).", "r²SCAN+rVV10 single points in VASP, 2 runs (7 atoms): 442 to 591 s each on 8 vCPUs (AMD EPYC, Intel Xeon).", "rev-vdW-DF2 relaxation in VASP, 18 runs (3 to 7 atoms): 26 to 294 s each on 8 vCPUs (AMD EPYC, Intel Xeon).", "rev-vdW-DF2 single point and bands in VASP, 2 runs (7 atoms): 88 to 109 s each on 8 vCPUs (AMD EPYC, Intel Xeon).", "rev-vdW-DF2 single point and bands with spin–orbit coupling in VASP, 2 runs (7 atoms): 292 to 303 s each on 16 vCPUs (Intel Xeon).", "rev-vdW-DF2 single points in VASP, 2 runs (7 atoms): 264 to 275 s each on 8 vCPUs (AMD EPYC).", "optB86b-vdW relaxation in VASP, 18 runs (3 to 7 atoms): 31 to 335 s each on 8 vCPUs (AMD EPYC, Intel Xeon).", "optB86b-vdW single point and bands in VASP, 2 runs (7 atoms): 147 to 148 s each on 8 vCPUs (AMD EPYC).", "optB86b-vdW single points in VASP, 2 runs (7 atoms): 196 to 217 s each on 8 vCPUs (AMD EPYC).", "LDA relaxation in VASP, 18 runs (3 to 7 atoms): 15 to 353 s each on 8 vCPUs (AMD EPYC, Intel Xeon).", "LDA single point and bands in VASP, 2 runs (7 atoms): 55 to 99 s each on 8 vCPUs (AMD EPYC).", "LDA single points in VASP, 2 runs (7 atoms): 156 to 166 s each on 8 vCPUs (AMD EPYC).", "HSE06-D3(BJ) single point in VASP, 4 runs (7 atoms): 799 to 1,765 s each on 32 vCPUs (AMD EPYC, Intel Xeon).", "r²SCAN+rVV10 single points with spin in VASP, 2 runs (7 atoms): 201 to 378 s each on 8 vCPUs (AMD EPYC, Intel Xeon).", "r²SCAN+rVV10 single points of the layers, together and alone, in VASP, 2 runs (7 atoms): 158 to 171 s each on 8 vCPUs (AMD EPYC).", "r²SCAN+rVV10 relaxation in VASP (7 atoms): 207 s on 32 vCPUs (Intel Xeon)."]}